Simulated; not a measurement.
{"formula": "CrIrO4", "space_group": "P2/c", "property": "orbital make-up of the electronic states", "method": {"name": "r²SCAN+U (U = 1 eV on Cr), with Löwdin's projections of the states", "program": "our DFT code", "known_error": "In our tests on eleven compounds of Cr to Ni, VASP's U, which acts on other orbitals than our DFT code's, gave the d states 1 to 9 points more of the valence edge, in one made the lowest empty state another band's, and moved the d states' centre up by up to 0.4 eV and the anion's p down by up to 0.6 in the five where those were compared, while another choice of orbitals often changes a share by 10 to 60% of itself."}, "notes": ["Our DFT code projects the states on free atoms' orbitals, made orthogonal by Löwdin's method, and our own script averages over energy, so counts and shares are approximate.", "A shell's centre is the mean energy of the middle 80% of its filled states, over all its element's atoms, and its marks are the means around their 10% and 90% points. Its count includes its share of the bonds, so a formally empty shell has one too.", "What a shell has below the lowest energy that is counted, as in the 2s bands of N, O and F, is left out, so its count can be short.", "Energies are from the Fermi level, and states are counted down to −12 eV. A shell may have gaps between its marks, so its centre is a mean and needn't be a level. Weight in a distant band can pull a mark far out, and the centre too.", "The U lowers the filled states of the shell that it acts on and raises the empty ones, so these figures depend on its size.", "Densities of states are of both spins, and are converged to about 5%, except beside narrow peaks and in dips. Those at the Fermi level are averaged over about 0.1 eV, so beside a steep edge they take in its tail.", "The rest of the states lies in shells that aren't named, such as most elements' outer s, or in no orbital, as between the atoms. Most metals' empty p shells aren't projected on, so their neighbours' counts and shares take in part of that weight.", "These states are calculated without spin–orbit coupling, which would split Ir 5d.", "The remaining notes are on the crystal's structure and ground state.", "The magnetic orders were compared without spin–orbit coupling, which is strong on Ir, and can change which is lowest.", "r²SCAN+U can choose the wrong magnetic order, or give one to a crystal that really has none."], "caution": "The crystal's structure or ground state is in some doubt; see the notes after the results.", "values": {"filled_shells": {"Cr 3d": {"electrons_per_atom": 4.0, "centre_eV": -3.09, "lower_mark_eV": -6.7, "upper_mark_eV": -0.9}, "Ir 5d": {"electrons_per_atom": 6.5, "centre_eV": -4.01, "lower_mark_eV": -7.7, "upper_mark_eV": -0.6}, "O 2p": {"electrons_per_atom": 4.9, "centre_eV": -4.63, "lower_mark_eV": -7.5, "upper_mark_eV": -1.6}}, "states_at_the_fermi_level_per_eV_per_atom": 0.33, "mean_states_per_eV_per_atom_in_ranges_from_the_fermi_level": {"−1.5 to 0 eV": 0.59, "−0.3 to 0 eV": 0.38, "0 to 0.3 eV": 0.37, "0 to 1.5 eV": 0.22}, "shares_at_the_fermi_level_percent": {"O 2p": 45, "Ir 5d": 37, "Cr 3d": 15, "the rest": 3}, "states_at_the_fermi_level_per_eV_per_atom_of_its_element": {"Cr 3d": 0.3, "Ir 5d": 0.74, "O 2p": 0.22}}, "structure": {"cell": {"a": 4.32, "b": 5.537, "c": 5.065, "beta": 90.78}, "sites": [["Cr", "2e", 0, 0.1392, 0.25], ["Ir", "2f", 0.5, 0.6472, 0.25], ["O", "4g", 0.2328, 0.1138, 0.581], ["O", "4g", 0.2626, 0.382, 0.0807]], "relaxed_in": "r²SCAN+U (U = 1 eV on Cr)", "starting_structure": "a calculated one from the Open Quantum Materials Database"}, "ground_state": {"method": "r²SCAN+U", "program": "our DFT code", "energy_above_hull_meV_per_atom": 63, "magnetic_order": "ferrimagnetic"}, "notes_on_the_results": {"notes": ["Within 1.5 eV of the Fermi level the density of states, per eV and atom and averaged over about 0.1 eV, is highest (0.84) at the lower end of that range. Within 1.5 eV of the Fermi level it is lowest (0.000) at the upper end of that range.", "The remaining notes are on the crystal's structure and ground state.", "The crystal's relaxation began in space group P-1 with 12 atoms in the primitive cell, and ended within 0.03 Å of the higher symmetry of space group P2/c.", "The crystal lies 63 meV per atom above another structure of this formula, one from the Materials Project in space group Cmmm.", "The electrons with a U may settle in several states, and this is the lowest that a search found in this cell.", "The crystal comes out as a metal with its U, which suits insulators: a U favours moments, and an order of charges or orbitals that would open a gap can be missed.", "Spin–orbit coupling takes the ground state's density of states at the Fermi level from 0.33 to 0.40 per eV per atom."]}, "run_times": {"this_property": ["Our DFT code, r²SCAN+U single point with density of states (12 atoms, 392 k-points, 2,340-point k-mesh for the density of states, spin-polarised): 2.2 min on 16 vCPUs (Intel Xeon)."]}}